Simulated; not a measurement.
{"formula": "Sc3AuGe3", "space_group": "C2/m", "property": "Mössbauer parameters", "of": {"nucleus": "197Au"}, "method": {"name": "r²SCAN", "program": "dft", "known_error": "Those of linear gold(I) were 11 to 38% too small, and those of square-planar gold(III) up to 1.9 mm/s off, most of all where the measured one is near zero."}, "notes": ["Spin–orbit coupling is left out, which can move the gradients at and beside Au. In our tests it moved some heavy elements' by next to nothing, and Bi's in Bi₂Se₃ by over half.", "The line was fitted to shifts from −1.47 to +2.45 mm/s, so one outside that range may be further off."], "values": {"sites": {"Au": {"isomer_shift_mm_per_s": null, "quadrupole_splitting_mm_per_s": 1.34, "Vzz_1e21_V_per_m2": 12.5, "asymmetry": 0.25, "Vzz_axis": "along c"}}}, "structure": {"cell": {"a": 10.226, "b": 4.124, "c": 13.275, "beta": 109.15}, "sites": [["Sc", "4i", 0.0201, 0, 0.3724], ["Sc", "4i", 0.1037, 0, 0.9264], ["Sc", "4i", 0.2319, 0, 0.2201], ["Au", "4i", 0.2682, 0, 0.6164], ["Ge", "4i", 0.3744, 0, 0.4529], ["Ge", "4i", 0.3768, 0, 0.9254], ["Ge", "4i", 0.4939, 0, 0.7775]], "relaxed_in": "r²SCAN", "starting_structure": "a calculated one from the Alexandria database"}, "ground_state": {"method": "r²SCAN", "program": "dft", "energy_above_hull_meV_per_atom": 51, "magnetic_order": "none"}, "notes_on_the_results": {"notes": ["The parameters are for atoms at rest. Velocities are for the γ ray of 77.3 keV. The splitting has the sign of eQVzz, for the ground level's tabulated quadrupole moment Q of +547 mb (Stone, IAEA, INDC(NDS)-0833, 2021).", "At Au the isomer shift comes out as +3.93 mm/s.", "By Löwdin's projections in the DFT code, Au's d orbitals hold 9.54 electrons, and dxy + dx²−y² − (dxz + dyz)/2 − dz² is −0.04, with z along the axis of Vzz. These counts move charge from anions to cations, so they compare only between sites with like neighbours, and to about 0.03 electron. A positive imbalance makes Vzz more positive, but uneven p orbitals, which aren't counted, often outweigh it.", "The isomer shift is against a source in Pt, from the density at the nucleus by a straight line that is fitted to the measured shifts of 12 sites. It misses those by nearly a fifth of their range, so the shift isn't given as a value."]}, "run_times": {"this_property": ["r²SCAN single point with electric field gradients (14 atoms, 800 k-points): 54 s on 16 vCPUs (Intel Xeon).", "r²SCAN single point with electric field gradients on a coarser k-mesh as a check (14 atoms, 400 k-points): 2.6 min on 4 vCPUs (Intel Xeon).", "r²SCAN single point (14 atoms, 400 k-points): 25 s on 16 vCPUs (AMD EPYC).", "Together these used 31 vCPU-minutes."]}}